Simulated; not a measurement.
{"formula": "HfO2", "space_group": "Pca2_1", "property": "point defect", "of": {"defect": "Se on O's site", "site": ["O", "4a", 0.133, 0.43, 0.3602]}, "method": {"name": "HSE06 supercell at one k-point, with the atoms relaxed from where r²SCAN left them after a search in PBEsol, and corrected for its size", "program": "VASP 6.6.1, with our DFT code for the band gap and the permittivities, and pydefect 0.10.1 for the correction", "known_error": "This sort of defect wasn't checked systematically, but donors' levels deeper than 0.1 eV were 0.3 eV from measured ones on average, and anion vacancies' 0.5 eV; those tests had no relaxation in the hybrid. This method failed a later check on impurities of many sorts, though it would have passed without the cases in Ge. It missed 11 of 52 measured levels, and we allowed at most a fifth. With each missed one put at a band edge, it was off by 17% of the gap on average, and a guess of mid-gap by 24%. That leaves out 54 more, which it hadn't settled or hadn't been run for. Of the 33 in hosts other than Ge it missed 2, and was off by 9%, against that guess's 24%."}, "notes": ["No charge more positive than +4 was calculated, though it may reach one, so a level may be missing. An electron that might trap itself beside it wasn't sought. Only the nearest neighbours are listed, so longer bonds may be left out. An element's sites are numbered in the order in which the structure lists them.", "The remaining notes are on the crystal's structure and ground state.", "The gap in r²SCAN is typically 20 to 30% too narrow, by our tests."], "caution": "Some of these results are doubtful; see the notes after them.", "values": {"host_band_gap_eV": 6.08, "stable_charges": null, "transition_levels": [{"charges": "+4/+2", "above_valence_band_eV": 1.33, "below_conduction_band_eV": 4.75}, {"charges": "+2/0", "above_valence_band_eV": 2.09, "below_conduction_band_eV": 3.99}, {"charges": "0/-2", "above_valence_band_eV": null, "below_conduction_band_eV": null}, {"charges": "-2/-4", "above_valence_band_eV": null, "below_conduction_band_eV": null}]}, "structure": {"cell": {"a": 5.247, "b": 5.031, "c": 5.06}, "sites": [["Hf", "4a", 0.0325, 0.233, 0], ["O", "4a", 0.133, 0.43, 0.3602], ["O", "4a", 0.2321, 0.9611, 0.7499]], "relaxed_in": "r²SCAN", "starting_structure": "a calculated one from the Materials Project"}, "ground_state": {"method": "r²SCAN", "program": "our DFT code", "energy_above_hull_meV_per_atom": 20, "magnetic_order": "none"}, "notes_on_the_results": {"notes": ["Charges from +4 to −4 were calculated, in a supercell of 96 atoms whose images lie 10.5 Å apart. There, at one mean-value k-point, away from Γ, VASP relaxed 117 defect structures with PBEsol, and then, with r²SCAN, the best at each charge that the defect held. A relaxation stops, often at its first step in the second functional, once it is predicted to gain under 4 meV more in the first or 8 meV in the second, and that gain is counted. One that runs out of steps may have up to 50 meV left. The size correction (after Kumagai and Oba) uses a static permittivity of 19 to 24 by axis. Each of two sites of O had its own search through the charges. The numbers here are for the site O1, on which the defect costs least in r²SCAN, to within 0.1 eV, in mid-gap.", "VASP then relaxed the perfect cell and nine of the defect's structures in HSE06, on the same lattice. The perfect cell's atoms moved by up to 0.01 Å, which gained 0.02 eV, and the defect's structures were given the same moves beforehand. The valence-band top is the perfect cell's highest level, moved by r²SCAN's step from its k-point to the true top, and the gap of 6.1 eV is HSE06's by our DFT code. These values leave out spin–orbit coupling, which narrows the ground state's gap by 0.05 eV.", "The study in r²SCAN has these doubts. At a charge of −2, but for the move of the conduction-band bottom to HSE06's, electrons are bound hardly more deeply than in the perfect crystal, if at all, and may lie on the host. So that charge isn't counted. At a charge of −4, but for the move of the conduction-band bottom to HSE06's, electrons are bound hardly more deeply than in the perfect crystal, if at all, and may lie on the host. So that charge isn't counted. Whether a charge more negative than 0 is stable isn't known, since that turns on an energy that this method can't give. The hybrid started only from its structures, so a level beside a charge of −2 and −4 isn't settled here either.", "With r²SCAN, VASP also ran the states that are stable or nearly so in a larger supercell, of 192 atoms whose images lie 14.3 Å apart, but at a charge of −4, a carrier that was held in the first cell didn't stay localised there. So they all keep the first cell's energies, of which that state's is less sure than usual.", "As the Fermi level rises through the gap, the defect's charge seems to go from +4 to +2, then 0, then −2, then −4. (+4/+2) lies 1.33 eV above the valence-band top and 4.75 eV below the conduction-band bottom. It takes more than one electron at once (negative U), and there the charge +3 lies 0.57 eV higher. (+2/0) lies 2.09 eV above the valence-band top and 3.99 eV below the conduction-band bottom. It takes more than one electron at once (negative U), and there the charge +1 lies 0.21 eV higher. (0/−2) isn't settled, and came out 5.35 eV above the valence-band top and 0.74 eV below the conduction-band bottom. It takes more than one electron at once (negative U), and there the charge −1 lies 0.19 eV higher. (−2/−4) isn't settled, and came out 5.71 eV above the valence-band top and 0.38 eV below the conduction-band bottom. It takes more than one electron at once (negative U), and there the charge −3 lies 0.15 eV higher.", "Counting from the valence-band top, the study from r²SCAN's energies, in the same gap, has (+4/+2) at 1.29 eV; (+2/0) at 2.00 eV; (0/−2) at 5.28 eV; (−2/−4) at 5.62 eV. Not all of that study's levels are settled.", "At a charge of 0, it has 4 Hf at 2.42 to 2.95 Å and 6 O at 2.62 to 2.95 Å, where O had 3 Hf at 2.03 to 2.14 Å and 6 O at 2.52 to 3.12 Å, and lies 0.5 Å off the site. At a charge of −2, it has 3 Hf at 2.43 to 2.57 Å and 5 O at 2.70 to 2.86 Å, where O had 3 Hf at 2.03 to 2.14 Å and 5 O at 2.52 to 2.98 Å, and lies 0.4 Å off the site. At a charge of +2, it has 1 O at 1.86 Å, where O had 3 Hf at 2.03 to 2.14 Å (of which 3 Hf are now 2.44 to 2.57 Å away), and one O atom has moved 0.8 Å towards the defect's site. At a charge of −4, it has 4 Hf at 2.45 to 2.98 Å and 6 O at 2.69 to 2.99 Å, where O had 3 Hf at 2.03 to 2.14 Å and 6 O at 2.52 to 2.98 Å, and lies 0.4 Å off the site. At a charge of +4, it has 3 O at 1.78 to 2.11 Å, where O had 3 Hf at 2.03 to 2.14 Å (of which 3 Hf are now 2.44 to 3.35 Å away), and lies 1.3 Å off the site, and one Hf atom has moved 0.9 Å away from the defect's site.", "The defect's own relaxation in HSE06 gained 0.03 eV at +4, 0.03 eV at +3, 0.03 eV at +2, 0.02 eV at +1, 0.02 eV at 0, 0.02 eV at −1, 0.03 eV at −2, 0.04 eV at −3 and 0.03 eV at −4.", "The following capture's numbers are only for information, and aren't settled, since one of its two states isn't counted as stable. At a charge of +2 the defect can capture an electron from the conduction-band bottom, which frees 3.78 eV. The atoms then move, by 7.0 amu^½ Å in mass-weighted distance, and give 2.60 eV to phonons, so the emission peaks at 1.18 eV. Of that relaxation, 0.31 eV is the correction for the cell's size, mostly for the ions' polarisation beyond it. The motion and its forces are only those within the cell. By the forces that set off that motion, the phonons' mean energy is 50 meV, and so the Huang–Rhys factor is 51. That makes the band 0.85 eV wide at half its height in the cold, and 0.98 eV at 300 K. The two states' parabolas cross 0.13 eV up, which is the classical barrier to capture without light. Any error in HSE06's gap passes into these energies. This capture is at the level (+2/+1), 2.30 eV above the valence-band top and 3.78 eV below the conduction-band bottom. That isn't among the levels above, since the state at a charge of +1 misses being stable by 0.21 eV where it comes nearest. In that state, with one unpaired electron and 49% of the atoms' spin on one Se, it has 3 Hf at 2.41 to 2.57 Å and 6 O at 2.49 to 2.92 Å, where O had 3 Hf at 2.03 to 2.14 Å and 5 O at 2.52 to 2.98 Å, and lies 0.4 Å off the site.", "The levels on the other site are only for information, and are from r²SCAN's energies, counted from HSE06's valence-band top. On O2 it costs 0.81 eV more in mid-gap, and has (+4/+2) at 1.73 eV; (+2/0) at 2.16 eV; (0/−2) at 5.15 eV; (−2/−4) at 5.40 eV.", "HSE06 often makes so wide a gap too narrow, by a few tenths of an eV or, in the widest, by over 2 eV, so levels may lie further from one edge or both than is given, and one just inside the true gap may be missed.", "This defect has no settled list of stable charges in HSE06 or DD-RSH-CAM, so the functionals aren't compared on those, or on whether it has donor or acceptor levels. Of the levels that can be compared, (+4/+2) differs most: r²SCAN, HSE06 and DD-RSH-CAM put it 21%, 22% and 28% of the way up their gaps, and differ by 7% of the gap. Levels that aren't settled in HSE06 or DD-RSH-CAM are left out of this comparison, and the functionals may differ more on those. These results aren't independent: each hybrid starts from r²SCAN's structures and spins and tries no other charge, and r²SCAN takes HSE06's band edges.", "The remaining notes are on the crystal's structure and ground state.", "The crystal lies 20 meV per atom above another structure of this formula, a measured one (COD 1528988) in space group P2_1/c."]}, "run_times": {"this_property": ["Our DFT code, r²SCAN single point (12 atoms, 96 k-points): 13 s on 4 vCPUs (AMD EPYC).", "Our DFT code, HSE06 single point with band energies (12 atoms, 36 k-points, bands at 10 k-points): 60 s on 16 vCPUs (AMD EPYC).", "Our DFT code, r²SCAN single point with band energies (12 atoms, 128 k-points, bands at 4 k-points): 17 s on 4 vCPUs (AMD EPYC).", "Our DFT code, r²SCAN DFPT Γ-point phonons, permittivity and Born charges with their ground state (12 atoms, 96 k-points, further k-points of its own for the field's response): 32 s on 16 vCPUs (AMD EPYC).", "pydefect, finite-size charge corrections, 151 runs: 2 to 5 s each on 4 vCPUs, summing to 5.4 min.", "Its runs, timed or not, include those on the perfect crystal, and the semilocal search for the defect's structures."]}}